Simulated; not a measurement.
{"formula": "MgS", "space_group": "Fm-3m", "property": "point defect", "of": {"defect": "Li on Mg's site"}, "method": {"name": "DD-RSH-CAM supercell at one k-point, with the atoms held where r²SCAN left them after a search in PBEsol, and corrected for its size", "program": "VASP 6.6.1, with our DFT code for the band gap and the permittivities, and pydefect 0.10.1 for the correction", "known_error": "Four deep acceptors' levels were 0.4 to 1.2 eV deeper than measured."}, "notes": ["Charges from +1 to −1 were calculated, in a supercell of 54 atoms whose images lie 11.0 Å apart. There, at one mean-value k-point, away from Γ, VASP relaxed seven defect structures with PBEsol, and then, with r²SCAN, the best at each charge that the defect held. A relaxation stops, often at its first step in the second functional, once it is predicted to gain under 4 meV more in the first or 8 meV in the second, and that gain is counted. One that runs out of steps may have up to 50 meV left. The size correction (after Kumagai and Oba) uses a static permittivity of 14.5.", "Only the nearest neighbours are listed, so longer bonds may be left out.", "The remaining notes are on the crystal's structure and ground state.", "The gap in r²SCAN is typically 20 to 30% too narrow, by our tests."], "caution": "The crystal's structure or ground state is in some doubt; see the notes after the results.", "structure": {"cell": {"a": 5.204}, "sites": [["Mg", "4a", 0, 0, 0], ["S", "4b", 0.5, 0.5, 0.5]], "relaxed_in": "r²SCAN", "starting_structure": "a measured one from the Crystallography Open Database"}, "values": {"host_band_gap_eV": 4.45, "stable_charges": [0, -1], "further_charges_may_be_stable": true, "transition_levels": [{"charges": "0/-1", "above_valence_band_eV": 0.51, "below_conduction_band_eV": 3.95}]}, "ground_state": {"method": "r²SCAN", "program": "our DFT code", "energy_above_hull_meV_per_atom": 0, "magnetic_order": "none"}, "notes_on_the_results": {"notes": ["VASP then ran DD-RSH-CAM on two of the defect's structures and on the perfect cell, with the atoms held. Those are the states that were stable in r²SCAN or might become so, and the hybrid hasn't tested any other charge. The valence-band top is the perfect cell's highest level, moved by r²SCAN's step from its k-point to the true top, and the gap of 4.5 eV is DD-RSH-CAM's by our DFT code. DD-RSH-CAM's share of exact exchange falls from 100% at short range to 20% at long range, which is the inverse of the crystal's electronic permittivity, and is half way between at 0.4 Å.", "As the Fermi level rises through the gap, the defect's charge goes from 0 to −1. (0/−1) lies 0.51 eV above the valence-band top and 3.95 eV below the conduction-band bottom. No positive state was found to be stable in the gap (but no starting structure put a second hole into the first one's distortion).", "Counting from the valence-band top, the study from r²SCAN's energies, in HSE06's gap of 3.8 eV, has (0/−1) at 0.53 eV. That puts (0/−1) 3.28 eV below HSE06's conduction-band bottom. That study's energy at a charge of 0 isn't plain r²SCAN's, whose self-interaction tends to spread a carrier. The trapped hole's energy is taken from its orbital, as calculated in the same structure without that carrier.", "At a charge of −1, it has 6 S at 2.64 Å, where Mg had 6 S at 2.60 Å. At a charge of 0, with one unpaired electron and 64% of the atoms' spin on two S, it has 6 S at 2.40 to 2.87 Å, where Mg had 6 S at 2.60 Å, and lies 0.3 Å off the site.", "With self-interaction taken out, the study in r²SCAN traps a hole 0.53 eV from the valence-band top, at a charge of 0. Methods can differ by half an eV or more on such a carrier, even on one structure.", "The remaining notes are on the crystal's structure and ground state.", "Learned potentials relaxed some other structures of this formula and put them higher, and DFT didn't calculate them, so one may still be lower."]}, "run_times": {"this_property": ["Our DFT code, r²SCAN DFPT permittivity and Born charges with their ground state (2 atoms, 6×6×6 k-mesh, 6×6×6 k-mesh for the density and further k-points of its own for the field's response): 4 s on 4 vCPUs (Intel Xeon).", "Our DFT code, RPA@r²SCAN dielectric matrix at one q-point with its ground state (2 atoms, 16 k-points, 316 empty bands, 150 eV screening cutoff): 4 s on 4 vCPUs (Intel Xeon).", "Our DFT code, DD-RSH-CAM single point (2 atoms, 5×5×5 k-mesh): 1 s on 16 vCPUs (Intel Xeon 6975P-C).", "Our DFT code, DD-RSH-CAM's screened stand-in single point with band energies (2 atoms, 5×5×5 k-mesh, bands at 3 k-points): 4 s on 16 vCPUs (AMD EPYC 7R43).", "Our DFT code, r²SCAN single point (2 atoms, 6×6×6 k-mesh): 3 s on 4 vCPUs (Intel Xeon).", "Our DFT code, HSE06 single point with band energies (2 atoms, 5×5×5 k-mesh, bands at 3 k-points): 2 s on 16 vCPUs (AMD EPYC 9R45).", "Our DFT code, r²SCAN single point with band energies (2 atoms, 8×8×8 k-mesh, bands at 4 k-points): 6 s on 4 vCPUs (Intel Xeon).", "Our DFT code, r²SCAN DFPT Γ-point phonons, permittivity and Born charges with their ground state (2 atoms, 6×6×6 k-mesh, 6×6×6 k-mesh for the density and further k-points of its own for the field's response): 13 s on 4 vCPUs (Intel Xeon).", "pydefect, finite-size charge corrections, 11 runs: 2 to 3 s each on 4 vCPUs (AMD EPYC), summing to 23 s.", "Its runs, timed or not, include those on the perfect crystal, and the semilocal search for the defect's structures."]}}